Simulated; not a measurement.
{"formula": "MgSeO3", "space_group": "Pnma", "property": "point defect", "of": {"defect": "Al on Mg's site"}, "method": {"name": "HSE06 supercell at one k-point, with the atoms held where r²SCAN left them after a search in PBEsol, and corrected for its size", "program": "VASP 6.6.1, with our DFT code for the band gap and the permittivities, and pydefect 0.10.1 for the correction"}, "notes": ["Charges from +1 to −1 were calculated, in a supercell of 80 atoms whose images lie 10.0 Å apart. There, at one mean-value k-point, away from Γ, VASP relaxed twelve defect structures with PBEsol, and then, with r²SCAN, the best at each charge that the defect held. A relaxation stops, often at its first step in the second functional, once it is predicted to gain under 4 meV more in the first or 8 meV in the second, and that gain is counted. One that runs out of steps may have up to 50 meV left. The size correction (after Kumagai and Oba) uses a static permittivity of 7.2 to 10.6 by axis.", "Only the nearest neighbours are listed, so longer bonds may be left out.", "The remaining notes are on the crystal's structure and ground state.", "A real form can lie above another if it is made at high pressure or temperature. DFT can also misrank two forms, as r²SCAN puts rutile above anatase, and hcp Co above bcc.", "The gap in r²SCAN is typically 20 to 30% too narrow, by our tests."], "caution": "Some of these results are doubtful; see the notes after them.", "structure": {"cell": {"a": 5.933, "b": 7.663, "c": 5.004}, "sites": [["Mg", "4a", 0, 0, 0], ["Se", "4c", 0.0224, 0.25, 0.4819], ["O", "4c", 0.0691, 0.25, 0.8208], ["O", "8d", 0.1825, 0.0787, 0.3619]], "relaxed_in": "r²SCAN", "starting_structure": "a calculated one from the Materials Project"}, "values": {"host_band_gap_eV": 5.61, "stable_charges": null, "transition_levels": [{"charges": "+1/-1", "above_valence_band_eV": null, "below_conduction_band_eV": null}]}, "ground_state": {"method": "r²SCAN", "program": "our DFT code", "energy_above_hull_meV_per_atom": 37, "magnetic_order": "none"}, "notes_on_the_results": {"notes": ["VASP then ran HSE06 on three of the defect's structures and on the perfect cell, with the atoms held. Those are the states that were stable in r²SCAN or might become so, and the hybrid hasn't tested any other charge. The valence-band top is the perfect cell's highest level, moved by r²SCAN's step from its k-point to the true top, and the gap of 5.6 eV is HSE06's by our DFT code.", "The study in r²SCAN has these doubts. At a charge of −1, but for the move of the conduction-band bottom to HSE06's, electrons are bound hardly more deeply than in the perfect crystal, if at all, and may lie on the host. So that charge isn't counted. Whether a charge more negative than +1 is stable isn't known, since that turns on an energy that this method can't give. The hybrid ran only on its structures, so a level beside a charge of −1 isn't settled here either.", "As the Fermi level rises through the gap, the defect's charge seems to go from +1 to −1. (+1/−1) isn't settled, and came out 3.73 eV above the valence-band top and 1.89 eV below the conduction-band bottom. It takes more than one electron at once (negative U), and there the charge 0 lies 0.23 eV higher.", "Counting from the valence-band top, the study from r²SCAN's energies, in the same gap, has (+1/−1) at 3.65 eV. Not all of that study's levels are settled.", "At a charge of +1, it has 6 O at 1.92 to 2.02 Å, where Mg had 6 O at 2.09 to 2.19 Å. At a charge of −1, it has 6 O at 1.74 to 2.20 Å, where Mg had 6 O at 2.09 to 2.19 Å, and one O atom has moved 1.0 Å off its site.", "HSE06 often makes so wide a gap too narrow, by a few tenths of an eV or, in the widest, by over 2 eV, so levels may lie further from one edge or both than is given, and one just inside the true gap may be missed.", "The remaining notes are on the crystal's structure and ground state.", "The crystal lies 37 meV per atom above another structure of this formula, one built by analogy with a form of NiSeO₃, in space group C2/c."], "on_the_method": {"known_error": "Twenty donors' levels were 0.13 eV from measured ones on average, but the eight deeper than 0.1 eV were 0.3 off and the worst 1.2."}}, "run_times": {"this_property": ["Our DFT code, r²SCAN single point (20 atoms, 54 k-points): 10 s on 4 vCPUs (AMD EPYC).", "Our DFT code, HSE06 single point with band energies (20 atoms, 24 k-points, bands at 2 k-points): 53 s on 16 vCPUs (AMD EPYC).", "Our DFT code, r²SCAN single point with band energies (20 atoms, 96 k-points, bands at 4 k-points): 14 s on 4 vCPUs (AMD EPYC).", "Our DFT code, r²SCAN DFPT Γ-point phonons, permittivity and Born charges with their ground state (20 atoms, 54 k-points, further k-points of its own for the field's response): 34 s on 16 vCPUs (AMD EPYC).", "pydefect, finite-size charge corrections, 13 runs: 2 to 3 s each on 4 vCPUs, summing to 28 s.", "Its runs, timed or not, include those on the perfect crystal, and the semilocal search for the defect's structures."]}}